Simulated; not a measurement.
{"formula": "Ba2MnO4", "space_group": "Pnma", "property": "effective masses", "method": {"name": "r²SCAN+U without spin–orbit coupling or phonons, as the bare bands' conductivity masses, averaged over each edge's carriers at 300 K", "program": "The DFT code and BoltzTraP2 26.3.1"}, "notes": ["A carrier's mass is the harmonic mean over directions.", "The distance to the next band is the least at one k-point, among the states within 0.1 eV of the edge.", "The moments are held in their order, which a real crystal may have lost at 300 K. Another order, even of nearly the same energy, can halve or double a heavy mass.", "Values are capped at 50 mₑ. A heavier mass is only rough, and the interpolation's noise can make it far too light.", "These masses can depend strongly on the U, and with the same U two codes differed by a quarter in one of our tests. Real carriers in such a crystal may hop as small polarons, which are left out.", "Coordinates of k are in the reciprocal axes of the conventional cell.", "The remaining notes are on the crystal's structure and ground state.", "In our tests on oxides, the gap in r²SCAN with a U missed measured ones by 0.5 eV on average, and was about as often too wide as too narrow.", "r²SCAN+U can choose the wrong magnetic order, or give one to a crystal that really has none."], "caution": "Some of these results are doubtful; see the notes after them.", "structure": {"cell": {"a": 7.669, "b": 5.786, "c": 10.491}, "sites": [["Ba", "4c", 0.0004, 0.25, 0.1977], ["Ba", "4c", 0.3585, 0.25, 0.9172], ["Mn", "4c", 0.288, 0.25, 0.5754], ["O", "4c", 0.0169, 0.25, 0.8919], ["O", "4c", 0.1755, 0.25, 0.4212], ["O", "8d", 0.2011, 0, 0.6418]], "relaxed_in": "r²SCAN+U (U = 1.7 eV on Mn)", "starting_structure": "a guess, made by putting other elements into another crystal's structure, and relaxing or resizing it with learned potentials"}, "values": {"electron_mass_mₑ": 2.6, "electron_masses_by_direction_mₑ": {"along b": 0.92, "along a": 18, "along c": "over 50"}, "electron_density_of_states_mass_mₑ": 5.8, "effective_density_of_conduction_states_at_300_K_per_cm3": 3.5e+20, "conduction_bottom_at": "zone-boundary point k = (0, 0.5, 0.5)", "distance_to_the_next_conduction_band_of_its_spin_eV": 0.0, "hole_mass_mₑ": 21, "hole_masses_by_direction_mₑ": {"along b": 14, "along a": 14, "along c": "over 50"}, "hole_density_of_states_mass_mₑ": 15, "effective_density_of_valence_states_at_300_K_per_cm3": 1.5e+21, "valence_top_at": "zone-boundary point k = (0, 0.5, 0.5)", "distance_to_the_next_valence_band_of_its_spin_eV": 0.0}, "ground_state": {"method": "r²SCAN+U", "program": "dft", "energy_above_hull_meV_per_atom": 89, "magnetic_order": "antiferromagnetic"}, "notes_on_the_results": {"notes": ["Electrons, whose edge lies at the zone-boundary point k = (0, 0.5, 0.5): 0.92 mₑ along b, 17.7 along a and 110 along c, with a harmonic mean of 2.61. Their density-of-states mass, with all bands and valleys, is 5.84 mₑ. At the edge's own wavevector, the next band of its spin lies 0.03 eV higher. Among the states within 0.1 eV of the edge, that vertical distance falls to zero.", "Holes, whose edge lies at the zone-boundary point k = (0, 0.5, 0.5): 13.9 mₑ along b, 14.0 along a and 340 along c, with a harmonic mean of 20.6. Their density-of-states mass, with all bands and valleys, is 15.3 mₑ. At the edge's own wavevector, the next band of its spin lies 0.01 eV lower. Among the states within 0.1 eV of the edge, that vertical distance falls to zero.", "The gap of these bands, 1.08 eV, is well under HSE06's, 2.37, but HSE06 can overstate the gaps of such compounds, so either may be the nearer.", "The remaining notes are on the crystal's structure and ground state.", "The crystal's relaxation moved far from the starting structure.", "The crystal's relaxation began in space group P2_1/c with 28 atoms in the primitive cell, and ended within 0.03 Å of the higher symmetry of space group Pnma.", "Another structure of this formula, one from the Materials Project in space group I4/mmm, lies 62 meV per atom below the crystal."], "on_the_method": {"known_error": "We have no test on magnets or on bands as narrow as its holes', whose masses depend strongly on the functional and the U, and whose real carriers often hop as small polarons."}}, "run_times": {"this_property": ["r²SCAN+U single point with band energies, 5 runs (28 atoms, 90 k-points, spin-polarised): from 40 s (bands at 40 k-points) to 8.1 min (bands at 262 k-points) on 16 vCPUs, summing to 22 min.", "BoltzTraP2, band interpolation and Boltzmann transport (28 atoms, 8 bands, 450 irreducible k-points): 4 s on 4 vCPUs (AMD EPYC).", "Together these used 5.8 vCPU-hours."]}}